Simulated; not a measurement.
{"formula": "NbOTe4Cl4", "space_group": "P-1", "property": "orbital make-up of the electronic states", "method": {"name": "r²SCAN+rVV10, with Löwdin's projections of the states", "program": "our DFT code", "known_error": "In our tests on 61 crystals, our DFT code and VASP agreed within 0.05 eV on a centre and 1 point on a share nine times in ten, but another choice of orbitals often changes a share by 10 to 60% of itself, and typically moves a centre by 0.1 eV, or by 0.3 for an early metal's d and 0.7 for a metal's p."}, "notes": ["Our DFT code projects the states on free atoms' orbitals, made orthogonal by Löwdin's method, and our own script averages over energy, so counts and shares are approximate.", "A shell's centre is the mean energy of the middle 80% of its filled states, over all its element's atoms, and its marks are the means around their 10% and 90% points. Its count includes its share of the bonds, so a formally empty shell has one too.", "What a shell has below the lowest energy that is counted, as in the 2s bands of N, O and F, is left out, so its count can be short.", "Energies are from the valence-band top, and states are counted down to −12 eV, or −17 for Te 5s. A shell may have gaps between its marks, so its centre is a mean and needn't be a level. Weight in a distant band can pull a mark far out, and the centre too.", "The shares of the highest filled and the lowest empty state are means over any states that are degenerate with them. Those within 0.3 eV can differ, since a flatter band nearby can outweigh that state.", "The rest of the states lies in shells that aren't named, such as most elements' outer s, or in no orbital, as between the atoms. Most metals' empty p shells aren't projected on, so their neighbours' counts and shares take in part of that weight.", "These states are calculated without spin–orbit coupling, which would split Te 5p."], "caution": "The crystal's structure or ground state is in some doubt; see the notes after the results.", "values": {"filled_shells": {"Nb 4d": {"electrons_per_atom": 2.8, "centre_eV": -4.5, "lower_mark_eV": -5.8, "upper_mark_eV": -2.8}, "O 2p": {"electrons_per_atom": 4.7, "centre_eV": -4.16, "lower_mark_eV": -6.1, "upper_mark_eV": -2.2}, "Te 5s": {"electrons_per_atom": 1.9, "centre_eV": -10.9, "lower_mark_eV": -13.3, "upper_mark_eV": -6.4}, "Te 5p": {"electrons_per_atom": 3.7, "centre_eV": -2.49, "lower_mark_eV": -5.3, "upper_mark_eV": -0.4}, "Cl 3p": {"electrons_per_atom": 5.4, "centre_eV": -2.93, "lower_mark_eV": -4.6, "upper_mark_eV": -1.8}}, "shares_within_0.3_eV_of_the_valence_band_top_percent": {"Te 5p": 90, "Cl 3p": 6, "Nb 4d": 1, "Te 5s": 1, "the rest": 2}, "shares_within_0.3_eV_of_the_conduction_band_bottom_percent": {"Te 5p": 74, "Nb 4d": 13, "Cl 3p": 5, "Te 5s": 5, "the rest": 4}, "shares_of_the_highest_filled_state_percent": {"Te 5p": 89, "Cl 3p": 5, "Te 5s": 2, "Nb 4d": 2, "the rest": 2}, "shares_of_the_lowest_empty_state_percent": {"Te 5p": 70, "Nb 4d": 18, "Te 5s": 4, "Cl 3p": 4, "the rest": 4}}, "structure": {"cell": {"a": 7.804, "b": 12.143, "c": 12.643, "alpha": 80.82, "beta": 82.1, "gamma": 79.49}, "sites": [["Nb", "2i", 0.0582, 0.2622, 0.2736], ["Nb", "2i", 0.4409, 0.7364, 0.7305], ["O", "2i", 0.1701, 0.727, 0.7287], ["O", "2i", 0.3356, 0.2522, 0.2711], ["Te", "2i", 0.0796, 0.7494, 0.0775], ["Te", "2i", 0.2156, 0.7686, 0.3869], ["Te", "2i", 0.2352, 0.3437, 0.8782], ["Te", "2i", 0.2294, 0.1517, 0.6453], ["Te", "2i", 0.252, 0.6233, 0.2396], ["Te", "2i", 0.2705, 0.3631, 0.6537], ["Te", "2i", 0.4315, 0.9286, 0.2789], ["Te", "2i", 0.4819, 0.142, 0.9191], ["Cl", "2i", 0.0397, 0.3754, 0.4129], ["Cl", "2i", 0.0812, 0.4238, 0.1363], ["Cl", "2i", 0.086, 0.0941, 0.3993], ["Cl", "2i", 0.1462, 0.1437, 0.1304], ["Cl", "2i", 0.3236, 0.878, 0.8464], ["Cl", "2i", 0.3896, 0.8854, 0.581], ["Cl", "2i", 0.433, 0.5947, 0.8824], ["Cl", "2i", 0.4914, 0.5984, 0.6088]], "relaxed_in": "r²SCAN+rVV10", "starting_structure": "a measured one from the Crystallography Open Database"}, "ground_state": {"method": "r²SCAN+rVV10", "program": "our DFT code", "energy_above_hull_meV_per_atom": 4, "magnetic_order": "none"}, "notes_on_the_results": {"notes": ["The remaining notes are on the crystal's structure and ground state.", "At its size, the gap in r²SCAN+rVV10 is typically 20 to 40% too narrow, by our tests, and can be under half the real one."]}, "run_times": {"this_property": ["Our DFT code, r²SCAN+rVV10 single point with density of states (40 atoms, 36 k-points, 200-point k-mesh for the density of states): 9.4 min on 16 vCPUs (Intel Xeon)."]}}